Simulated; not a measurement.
{"formula": "KLi2Cu2As2", "space_group": "R-3m", "property": "Bader charges", "method": {"name": "r²SCAN, with Bader's analysis of the density", "program": "our DFT code", "known_error": "In our tests on over 100 crystals, our DFT code's and VASP's mean charges of an element differed by 0.01 e in the median, and by about 0.3 e at most, in perchlorates, where our DFT code's match a calculation with all the electrons."}, "notes": ["A Bader charge is not an oxidation state: in a salt it's usually smaller, and in an alloy it also counts how the atoms share the space.", "Our own script averages the atoms' charges, and gives any maximum of the density on a bond between two like atoms of a non-metal or metalloid to those atoms.", "Electrons between the atoms, as in an electride, count as an atom's unless the density has a maximum there."], "values": {"mean_charges_e": {"K": 0.77, "Li": 0.86, "Cu": -0.06, "As": -1.19}, "mean_basin_volumes_Å3": {"K": 21.8, "Li": 3.6, "Cu": 19.2, "As": 32.4}}, "structure": {"cell": {"a": 4.097, "c": 27.266}, "sites": [["K", "3a", 0, 0, 0], ["Li", "6c", 0, 0, 0.1404], ["Cu", "6c", 0, 0, 0.431], ["As", "6c", 0, 0, 0.2402]], "relaxed_in": "r²SCAN", "starting_structure": "a calculated one from the Alexandria database"}, "ground_state": {"method": "r²SCAN", "program": "our DFT code", "energy_above_hull_meV_per_atom": 0, "magnetic_order": "none"}, "run_times": {"this_property": ["Our DFT code, r²SCAN single point with Bader charges (7 atoms, 722 k-points): 17 s on 4 vCPUs (Intel Xeon)."]}}